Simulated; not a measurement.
{"formula": "Zr2CuAl3", "space_group": "P6_3/mmc", "property": "magnetic ordering temperature, exchange couplings and magnons", "method": {"name": "r²SCAN linear response, with a classical Monte Carlo", "program": "The DFT code and UppASD 6.0.2"}, "notes": ["The spins are turned slightly, with all the electrons free to relax, and the energy is mapped on E = −Σ J e·e over pairs of unit vectors, so a positive J favours parallel spins.", "The Curie–Weiss temperature is much rougher than an ordering temperature, and can have the wrong sign where couplings compete.", "A coupling's neighbours are the number of such pairs that an atom of its first site has, on average.", "The remaining notes are on the crystal's structure and ground state.", "r²SCAN can give a metal moments that are too large, or that the real one lacks, and can choose the wrong order."], "caution": "Some of these results are doubtful; see the notes after them.", "structure": {"cell": {"a": 5.319, "c": 8.274}, "sites": [["Zr", "4f", "1/3", "2/3", 0.0686], ["Cu", "2a", 0, 0, 0], ["Al", "6h", 0.8316, 0.6632, 0.25]], "relaxed_in": "r²SCAN", "starting_structure": "a calculated one from the Alexandria database"}, "values": {"curie_temperature_K": 168, "mean_field_temperature_K": 362, "curie_weiss_temperature_K": 362, "model_keeps_the_order": true, "magnon_bandwidth_meV": 469, "mean_spins_with_what_they_induce_μB": {"Zr": 0.71}, "chief_couplings": [{"pair": "Zr–Zr", "distance_Å": 3.0, "neighbours": 1, "J_meV": 49.6}, {"pair": "Zr–Zr", "distance_Å": 3.27, "neighbours": 3, "J_meV": 15.9}, {"pair": "Zr–Zr", "distance_Å": 5.15, "neighbours": 6, "J_meV": 2.5}, {"pair": "Zr–Zr", "distance_Å": 5.32, "neighbours": 6, "J_meV": -1.1}, {"pair": "Zr–Zr", "distance_Å": 6.25, "neighbours": 3, "J_meV": -2.4}, {"pair": "Zr–Zr", "distance_Å": 7.77, "neighbours": 3, "J_meV": -4.5}]}, "ground_state": {"method": "r²SCAN", "program": "dft", "energy_above_hull_meV_per_atom": 0, "magnetic_order": "ferromagnetic"}, "notes_on_the_results": {"notes": ["In this calculation it is a metal.", "All of one atom's couplings add up to: Zr +93.6 meV. The model fades them out between 12 and 24 Å, and each sum is of the faded ones, though the chief couplings are given whole.", "In the model this order is stable against every small turn, so no spiral, canting or other order lies lower.", "Moments this small change their size as they turn, which the model leaves out, so the temperatures may be wrong by a factor of two or more. Couplings that oppose this order cancel 35% of those that favour it. The Monte Carlo's figure is sensitive to errors in that share.", "The magnons are from linear spin-wave theory without anisotropy, and the stiffness D of ħω = Dq² is 233 meV Å², the geometric mean of three principal values that run from 120 to 880. That is an exchange stiffness A of 1.3 pJ/m. But the long waves depend too much on distant couplings for that to be given as a value. The higher magnons would be broadened by the electrons' spin flips. The model holds these small moments at a fixed size, so its magnons may be far off.", "The response is on a k-mesh of 600 points, with a smearing of 0.1 eV.", "A metal's distant couplings converge slowly. In our test on 142 metals of up to 16 atoms, by the force theorem, a k-mesh 1.5 times as fine, with the couplings faded out by 36 Å, changed the mean-field temperature by a median 1%. It changed those stiffnesses and magnon speeds that we would give as values by a median 3%, and one in ten by over 14%, and it reversed the order's stability against small turns in 9 of the metals."]}, "run_times": {"this_property": ["r²SCAN single point (12 atoms, 100 k-points, spin-polarised, light settings): 13 s on 4 vCPUs (AMD EPYC).", "r²SCAN single point with exchange couplings (12 atoms, 600 k-points, spin-polarised): 12 min on 8 vCPUs (Intel Xeon).", "UppASD, classical Heisenberg Monte Carlo temperature scan with the model's ground state and spin waves (4 spins and 2,228 couplings per cell, supercells of some thousands of spins): 4.2 min on 4 vCPUs (Intel Xeon).", "Together these used 1.9 vCPU-hours."]}}